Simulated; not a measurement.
{"material": "amorphous SiO₂/largely crystalline HfO₂ with an oxide layer of 75% Zr and 25% Sc", "family": "dipole layers between amorphous silica and largely crystalline hafnia", "design": {"dopant": "Zr", "codopant": "Sc", "share": 25}, "added_cations_1e14_per_cm2": {"Sc": 1.81, "Zr": 5.44}, "method": "Learned potentials made this structure. NEP89 quenched the two films, and PET-MAD relaxed them, and then, with every mass set to 25 u, melted the middle of the stack at 5000 K, held it at 3200 K for 4.5 ps, cooled it to 1400 K in 9 ps and then to 100 K, and relaxed it. r²SCAN at 500 eV (PAW, Γ point, dipole correction) then relaxed it for up to 12 steps, towards 0.12 eV/Å. Atoms tagged 0 stayed where the potentials put them, and those tagged 2 moved as one body. The undoped stacks' and crystalline oxides' values were calculated beforehand in the DFT code, with the same PAW files. A threshold shift is the vacuum step of a blank, which is the same stack with a layer of HfO₂, less this stack's.", "check_against_measurements": "This method missed its check: for six elements, differences between mean shifts were 0.32 V off, where 0.25 was allowed and predicting no change gives 0.44. That supports a large change's direction, and not its size. The other quantities are unchecked. Measured with Sc alone, in other stacks: −0.05 V for a whole film of its oxide, with fixed charge taken out (Adachi et al., ECS Transactions 11(4), 157, 2007). No measured shift was compared for Zr.", "limits": "There is no silicon channel, gate metal or fixed charge, and the layer was put at the interface by hand. The potentials have no explicit long-range electrostatics. PET-MAD's energies favour large dipoles more than r²SCAN's do, so it probably exaggerates differences between layers. The slab's free faces can set its gap. The melt's height is fixed by an assumed volume for each oxide, which the added thickness mostly repeats.", "note": "This is one small glass. Its step scatters from glass to glass by 0.6 to 1.2 V, depending on the layer, so only the mean of many is a prediction. A state's shares are as the DFT code divides it among the atoms, and another division would give other shares.", "zero_of_the_shifts": "The blank only adds HfO₂ to HfO₂, which should shift nothing, yet its vacuum step lies 0.26 ± 0.05 V from that of the stack with no layer, for an unknown cause. So the zero of these shifts is unsure by about that much, and those from the blank were mostly more negative than the measured ones. This layer's mean shift is negative from the blank and positive from the stack with no layer, so the calculation doesn't show which way it moves a threshold.", "threshold_shift_of_all_cells_V": {"mean": -0.095, "standard_error": 0.066, "cells": 127, "mean_from_the_stack_with_no_layer": 0.167}, "r2SCAN": {"vacuum_step_hafnia_less_silica_eV": 0.19, "slab_gap_eV": 3.752, "highest_filled_state_shares": {"O": 0.95, "Si": 0.0, "Hf": 0.04, "Zr": 0.0, "Sc": 0.0}, "lowest_empty_state_shares": {"O": 0.55, "Si": 0.24, "Hf": 0.01, "Zr": 0.19, "Sc": 0.01}, "threshold_shift_V": -1.749, "largest_force_left_eV_per_angstrom": 0.07, "dopants": {"Sc": {"effective_coordination_number": 5.96, "oxygen_bond_angstrom": 2.164, "share_of_its_oxygens_on_Si": 0.23, "share_of_its_oxygens_on_Hf": 0.69}, "Zr": {"effective_coordination_number": 4.42, "oxygen_bond_angstrom": 2.036, "share_of_its_oxygens_on_Si": 0.38, "share_of_its_oxygens_on_Hf": 0.54}}, "Si_O_Si_bridges": 42, "oxygens_on_one_Si": 12, "O_O_bonds": 0}, "structure_from_the_learned_potentials": {"cell_angstrom": [10.5, 10.5, 29.0], "elements": "O O Si O O O O Si Si O O Si O O O Si O O Si Si Si O O Si O O O Si O O Si Si O O O O O Si Si O O O Si Si O O Si O O Si O O O O O O O O O Si O Si Si O O O O Si Si O O Si O Hf O Hf O Hf Hf O O Hf Hf O O O O Hf O O O O O O O Hf O Hf O Hf O Hf O O Hf O O Hf O O O Hf O Hf O O O O O Hf O O O Hf O O O O Hf Hf O Hf Hf Hf O O O Hf O O O O O Hf O O Zr Sc Zr Zr O Zr O O O O Zr O O O Sc O O O O O Zr", "tags": "01110100010100111001001000001100110001001010111011101010000110101111011111221112112122221122211211111212211122222222111112111212122112122221122211111111111111111111111", "positions_angstrom": [[2.293, 9.936, 7.109], [7.645, 1.066, 10.102], [2.074, 10.031, 15.068], [4.649, 1.977, 12.476], [10.026, 10.475, 7.314], [9.378, 6.504, 12.271], [7.614, 9.796, 6.005], [3.198, 8.731, 6.514], [0.568, 2.601, 8.582], [2.633, 0.91, 11.246], [9.346, 1.275, 5.217], [1.618, 0.759, 12.502], [1.461, 1.271, 8.59], [9.196, 4.045, 5.349], [5.992, 5.901, 15.244], [6.736, 5.475, 9.576], [7.456, 8.076, 12.886], [6.15, 9.936, 8.161], [1.002, 10.329, 8.008], [5.195, 2.968, 13.628], [3.392, 6.002, 7.391], [3.493, 7.612, 7.667], [7.61, 4.061, 9.646], [0.441, 7.893, 5.714], [5.853, 1.203, 6.199], [0.282, 7.858, 7.356], [1.754, 5.787, 7.457], [6.083, 5.442, 6.656], [7.511, 6.543, 10.565], [5.055, 0.392, 10.39], [0.398, 6.431, 8.166], [9.341, 2.633, 6.138], [6.314, 3.938, 12.989], [3.969, 2.864, 10.157], [2.081, 8.043, 5.442], [0.166, 2.857, 7.04], [4.703, 9.292, 6.033], [4.002, 4.444, 9.934], [6.062, 10.117, 6.544], [10.09, 9.16, 5.133], [8.024, 4.747, 18.27], [6.029, 2.026, 8.66], [0.203, 7.199, 13.112], [9.2, 10.286, 5.909], [0.745, 9.469, 9.443], [1.355, 3.82, 9.246], [0.077, 9.355, 10.93], [9.614, 5.577, 7.57], [0.239, 0.26, 11.759], [4.094, 1.522, 11.052], [9.717, 2.437, 9.43], [6.267, 6.156, 8.099], [2.389, 8.628, 15.734], [4.55, 5.86, 6.189], [0.706, 8.254, 11.981], [10.116, 6.56, 5.202], [7.469, 5.895, 5.883], [5.995, 3.833, 6.66], [8.076, 2.392, 7.117], [6.266, 0.596, 9.346], [2.205, 10.069, 13.445], [9.087, 5.544, 5.994], [8.324, 2.584, 10.192], [3.85, 4.76, 8.36], [1.468, 6.277, 13.517], [2.81, 5.127, 10.862], [5.372, 5.154, 10.394], [1.22, 4.903, 10.427], [6.465, 2.39, 7.142], [8.584, 2.879, 11.75], [0.527, 6.249, 9.763], [8.272, 7.592, 11.596], [6.395, 3.821, 16.651], [8.007, 0.494, 19.739], [4.666, 0.528, 21.858], [8.158, 1.79, 23.436], [0.69, 10.304, 17.939], [1.139, 6.235, 19.637], [2.677, 3.385, 18.683], [6.404, 2.941, 23.865], [8.584, 4.626, 14.459], [4.767, 5.939, 19.66], [9.904, 4.375, 22.334], [8.068, 9.982, 17.965], [4.665, 5.777, 21.852], [9.911, 0.499, 23.811], [1.155, 0.533, 21.853], [4.66, 7.037, 23.434], [1.21, 4.782, 18.221], [9.791, 5.236, 16.686], [9.914, 8.19, 23.863], [8.161, 8.506, 22.05], [4.663, 8.504, 22.045], [6.409, 9.7, 20.092], [1.175, 4.24, 15.026], [4.659, 1.79, 23.437], [6.325, 1.753, 20.076], [6.512, 3.196, 18.657], [8.433, 2.159, 18.571], [7.717, 5.289, 16.168], [5.395, 1.49, 17.846], [1.156, 1.79, 23.435], [8.704, 10.068, 15.259], [1.155, 3.257, 22.044], [1.157, 7.04, 23.43], [6.569, 7.103, 19.521], [2.909, 4.706, 20.244], [9.918, 3.678, 18.203], [6.415, 0.499, 23.808], [4.658, 3.251, 22.042], [2.907, 5.748, 23.796], [9.911, 9.627, 22.337], [8.154, 5.783, 21.853], [2.906, 4.37, 22.331], [8.155, 3.256, 22.046], [1.15, 5.781, 21.85], [3.173, 1.692, 19.556], [4.62, 4.319, 18.389], [6.069, 9.35, 15.786], [9.678, 0.388, 16.823], [10.088, 7.528, 14.589], [2.908, 8.188, 23.862], [6.393, 4.584, 20.231], [4.695, 0.373, 19.636], [3.041, 7.117, 19.452], [6.409, 5.748, 23.81], [9.87, 7.171, 19.764], [6.408, 8.189, 23.867], [3.166, 7.829, 17.484], [6.414, 9.623, 22.339], [8.166, 0.532, 21.855], [1.262, 0.491, 19.697], [8.276, 6.06, 19.845], [6.407, 4.374, 22.336], [2.918, 6.112, 16.205], [9.906, 2.941, 23.863], [2.908, 0.498, 23.804], [8.16, 7.037, 23.438], [2.907, 2.939, 23.862], [2.901, 9.825, 20.224], [9.88, 10.298, 20.26], [1.16, 8.507, 22.04], [9.905, 5.749, 23.806], [2.911, 9.623, 22.337], [9.027, 8.784, 10.789], [4.925, 6.775, 17.645], [4.586, 4.929, 16.225], [6.473, 8.481, 17.969], [5.086, 0.582, 16.142], [7.703, 8.502, 14.944], [2.998, 3.165, 16.718], [1.998, 4.296, 13.302], [1.169, 7.285, 17.712], [4.523, 9.482, 17.961], [3.145, 0.649, 15.641], [7.776, 7.34, 16.625], [8.132, 4.55, 12.652], [1.607, 2.17, 13.364], [10.217, 2.351, 16.604], [0.556, 4.389, 11.775], [1.527, 2.287, 15.625], [5.636, 1.954, 14.805], [9.865, 4.586, 20.149], [0.824, 2.399, 19.077], [0.694, 0.318, 15.364], [3.955, 3.971, 14.115], [0.843, 6.242, 15.97]]}, "structure_after_r2SCAN": {"cell_angstrom": [10.5, 10.5, 29.0], "elements": "O O Si O O O O Si Si O O Si O O O Si O O Si Si Si O O Si O O O Si O O Si Si O O O O O Si Si O O O Si Si O O Si O O Si O O O O O O O O O Si O Si Si O O O O Si Si O O Si O Hf O Hf O Hf Hf O O Hf Hf O O O O Hf O O O O O O O Hf O Hf O Hf O Hf O O Hf O O Hf O O O Hf O Hf O O O O O Hf O O O Hf O O O O Hf Hf O Hf Hf Hf O O O Hf O O O O O Hf O O Zr Sc Zr Zr O Zr O O O O Zr O O O Sc O O O O O Zr", "tags": "01110100010100111001001000001100110001001010111011101010000110101111011111221112112122221122211211111212211122222222111112111212122112122221122211111111111111111111111", "positions_angstrom": [[2.293, 9.936, 7.109], [7.645, 1.048, 10.096], [2.136, 10.094, 14.895], [4.582, 1.948, 12.469], [10.026, 10.475, 7.314], [9.351, 6.535, 12.2], [7.614, 9.796, 6.005], [3.198, 8.731, 6.514], [0.568, 2.601, 8.582], [2.577, 0.99, 11.107], [9.346, 1.275, 5.217], [1.59, 0.823, 12.386], [1.461, 1.271, 8.59], [9.196, 4.045, 5.349], [6.007, 5.973, 15.092], [6.726, 5.482, 9.581], [7.443, 8.155, 12.786], [6.15, 9.936, 8.161], [1.002, 10.329, 8.008], [5.194, 3.0, 13.542], [3.392, 6.002, 7.391], [3.493, 7.612, 7.667], [7.596, 4.062, 9.697], [0.441, 7.893, 5.714], [5.853, 1.203, 6.199], [0.282, 7.858, 7.356], [1.754, 5.787, 7.457], [6.083, 5.442, 6.656], [7.5, 6.578, 10.51], [5.037, 0.396, 10.375], [0.398, 6.431, 8.166], [9.341, 2.633, 6.138], [6.292, 3.931, 12.809], [4.026, 2.892, 10.137], [2.081, 8.043, 5.442], [0.166, 2.857, 7.04], [4.703, 9.292, 6.033], [4.003, 4.467, 9.94], [6.062, 10.117, 6.544], [10.09, 9.16, 5.133], [8.02, 4.867, 18.143], [6.029, 2.026, 8.66], [0.148, 7.226, 13.075], [9.2, 10.286, 5.909], [0.768, 9.457, 9.418], [1.342, 3.829, 9.238], [0.058, 9.375, 10.891], [9.614, 5.577, 7.57], [0.199, 0.301, 11.677], [4.072, 1.537, 11.021], [9.7, 2.431, 9.399], [6.267, 6.156, 8.099], [2.466, 8.696, 15.552], [4.55, 5.86, 6.189], [0.666, 8.292, 11.959], [10.116, 6.56, 5.202], [7.469, 5.895, 5.883], [5.995, 3.833, 6.66], [8.076, 2.392, 7.117], [6.26, 0.595, 9.352], [2.244, 10.128, 13.272], [9.087, 5.544, 5.994], [8.333, 2.561, 10.213], [3.85, 4.76, 8.36], [1.408, 6.303, 13.475], [2.79, 5.132, 10.846], [5.352, 5.214, 10.385], [1.2, 4.915, 10.418], [6.465, 2.39, 7.142], [8.63, 2.835, 11.757], [0.531, 6.271, 9.754], [8.26, 7.63, 11.528], [6.399, 3.927, 16.534], [8.021, 0.629, 19.594], [4.671, 0.688, 21.705], [8.163, 1.95, 23.284], [0.805, 10.412, 17.788], [1.13, 6.347, 19.489], [2.686, 3.52, 18.555], [6.409, 3.101, 23.713], [8.546, 4.653, 14.346], [4.775, 6.079, 19.517], [9.909, 4.536, 22.182], [8.116, 10.11, 17.818], [4.67, 5.938, 21.7], [9.916, 0.659, 23.658], [1.16, 0.693, 21.701], [4.665, 7.197, 23.281], [1.221, 4.92, 18.016], [9.772, 5.262, 16.534], [9.919, 8.351, 23.711], [8.166, 8.666, 21.898], [4.668, 8.665, 21.893], [6.417, 9.839, 19.92], [1.21, 4.246, 14.971], [4.664, 1.95, 23.284], [6.324, 1.892, 19.966], [6.512, 3.319, 18.551], [8.425, 2.318, 18.489], [7.713, 5.382, 16.061], [5.432, 1.596, 17.728], [1.161, 1.951, 23.283], [8.765, 10.133, 15.1], [1.16, 3.417, 21.891], [1.162, 7.201, 23.278], [6.577, 7.235, 19.386], [2.893, 4.852, 20.091], [9.915, 3.765, 18.069], [6.42, 0.66, 23.656], [4.663, 3.412, 21.889], [2.912, 5.908, 23.643], [9.916, 9.788, 22.185], [8.159, 5.943, 21.701], [2.912, 4.531, 22.179], [8.16, 3.416, 21.893], [1.154, 5.941, 21.698], [3.191, 1.835, 19.425], [4.616, 4.459, 18.252], [6.135, 9.464, 15.676], [9.746, 0.408, 16.686], [10.01, 7.558, 14.53], [2.913, 8.348, 23.709], [6.391, 4.731, 20.087], [4.701, 0.508, 19.499], [3.041, 7.238, 19.289], [6.414, 5.908, 23.657], [9.873, 7.301, 19.588], [6.413, 8.35, 23.715], [3.187, 7.948, 17.339], [6.419, 9.783, 22.187], [8.171, 0.693, 21.702], [1.289, 0.631, 19.561], [8.283, 6.197, 19.696], [6.412, 4.535, 22.184], [2.936, 6.183, 16.101], [9.911, 3.102, 23.711], [2.913, 0.659, 23.652], [8.165, 7.198, 23.285], [2.912, 3.1, 23.709], [2.92, 9.96, 20.067], [9.893, 10.443, 20.091], [1.165, 8.668, 21.887], [9.91, 5.909, 23.653], [2.916, 9.784, 22.184], [9.025, 8.793, 10.685], [4.949, 6.918, 17.498], [4.602, 5.017, 16.089], [6.488, 8.601, 17.837], [5.106, 0.655, 16.049], [7.75, 8.578, 14.834], [3.039, 3.206, 16.61], [1.985, 4.329, 13.256], [1.165, 7.415, 17.551], [4.52, 9.617, 17.788], [3.184, 0.736, 15.448], [7.777, 7.428, 16.53], [8.127, 4.557, 12.554], [1.582, 2.224, 13.244], [10.24, 2.369, 16.506], [0.503, 4.423, 11.744], [1.568, 2.306, 15.559], [5.696, 2.044, 14.731], [9.902, 4.74, 19.981], [0.842, 2.536, 18.948], [0.741, 0.344, 15.207], [3.963, 4.018, 14.014], [0.865, 6.267, 15.922]]}, "run_times": ["melt and quench of 2 cells with the learned potential PET-MAD, 64 runs (167 atoms): 2,352 to 5,204 s each on 4 vCPUs (AMD EPYC, Intel Xeon).", "r²SCAN relaxation, 128 runs (167 atoms): 99 to 1,208 s each on 16 vCPUs (AMD EPYC, Intel Xeon).", "HSE06 single point, 4 runs (167 atoms): 460 to 646 s each on 16 vCPUs (AMD EPYC)."]}